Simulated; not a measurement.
{"material": "La₀.₅Bi₀.₅ScO₃/BaSn₀.₂₅Ge₀.₇₅O₃ on BaSn₀.₂₅Ge₀.₇₅O₃(001)", "family": "junctions of perovskite oxides", "design": {"substrate": "BaSn0.25Ge0.75O3", "face": "001", "first": "La0.5Bi0.5ScO3", "second": "BaSn0.25Ge0.75O3"}, "method": "PAW at 520 eV. Each layer is relaxed in r²SCAN as a strained bulk crystal. Its band edges are those of a dielectric-dependent hybrid, which is PBE0 with its share of exact exchange set once to the inverse of the layer's electronic permittivity in r²SCAN. r²SCAN adds the shifts from a finer k-mesh and from spin–orbit coupling. The potentials at the atoms of an r²SCAN superlattice line up the two layers, whose middles are held while the interfaces relax, and the barriers are the mean of its two interfaces'.", "check_against_measurements": {"summary": "The barrier for holes was compared with five measured junctions (Schafranek et al., 2011; Treske et al., 2015; Baniecki et al., 2017; Kim et al., 2019; Hoffmann et al., 2026), which are too few for a verdict. Two of the five are photoemission values that their authors think 0.3 and 0.4 eV too small, and two more junctions were left out since laboratories disagree. Its mean error was 0.58 eV in a value, more than the measured values' mean size of 0.34 eV, and 0.43 eV in a change between two junctions, which beats predicting no change (0.73 eV) only through one of the five. Two barriers calculated as 1.1 eV were measured as 0.16 and 0.30 eV, and one calculated as −0.54 eV as 0.15 eV. HSE06, which hadn't been chosen beforehand, did better on the same five, with 0.37 eV in a value and 0.16 eV in a change. The barrier for electrons did worse than predicting no change, with a mean error of 1.2 eV on six junctions, whose values were derived from valence offsets and gaps, or from tunnelling fits that their authors call underestimates (Kim et al., 2017 and 2019; Cho et al., 2021). Alloys and the gaps are unchecked.", "properties": {"barrier for holes": {"bar": "missed, with too few cases, an error in a change of 0.43 eV, against a bar of 0.35 and 0.73 for predicting no change, and an error in a value of 0.58 eV, against a bar of 0.17", "least_change_taken_as_resolved": "0.75 eV"}}, "failed": {"barrier for electrons": "an error in a change of 0.83 eV, against a bar of 0.13 and 0.27 for predicting no change"}}, "no_result": "The superlattice has next to no gap in r²SCAN, so electrons cross between its layers, and its potential doesn't give the offsets.", "run_times": ["r²SCAN relaxation of a strained layer in the DFT code, 4 runs (20 atoms): 33 to 74 s each on 16 vCPUs (AMD EPYC, Intel Xeon).", "r²SCAN bands and permittivity of a strained layer in the DFT code, 2 runs (20 atoms): 123 to 128 s each on 16 vCPUs (AMD EPYC, Intel Xeon).", "r²SCAN, HSE06, dielectric-dependent hybrid and spin–orbit levels of a strained layer in the DFT code, 2 runs (20 atoms): 146 to 223 s each on 16 vCPUs (AMD EPYC, Intel Xeon).", "r²SCAN relaxation of the superlattice (120 atoms): 548 s on 16 vCPUs (Intel Xeon)."]}